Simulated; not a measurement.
{"formula": "SrLaSi3", "space_group": "Cmcm", "property": "orbital make-up of the electronic states", "method": {"name": "r²SCAN, with Löwdin's projections of the states", "program": "our DFT code", "known_error": "In our tests on 61 crystals, our DFT code and VASP agreed within 0.05 eV on a centre and 1 point on a share nine times in ten, but another choice of orbitals often changes a share by 10 to 60% of itself, and typically moves a centre by 0.1 eV, or by 0.3 for an early metal's d and 0.7 for a metal's p."}, "notes": ["Our DFT code projects the states on free atoms' orbitals, made orthogonal by Löwdin's method, and our own script averages over energy, so counts and shares are approximate.", "A shell's centre is the mean energy of the middle 80% of its filled states, over all its element's atoms, and its marks are the means around their 10% and 90% points. Its count includes its share of the bonds, so a formally empty shell has one too.", "Energies are from the Fermi level, and states are counted down to −12 eV, or −17 for La 5d and Si 3p. A shell may have gaps between its marks, so its centre is a mean and needn't be a level. Weight in a distant band can pull a mark far out, and the centre too.", "Densities of states are of both spins, and are converged to about 5%, except beside narrow peaks and in dips. Those at the Fermi level are averaged over about 0.1 eV, so beside a steep edge they take in its tail.", "The rest of the states lies in shells that aren't named, such as most elements' outer s, or in no orbital, as between the atoms. Most metals' empty p shells aren't projected on, so their neighbours' counts and shares take in part of that weight.", "The empty d shell of Sr is projected on for the shares, and not for the counts.", "The d shells of Sr and La are wide enough to take in part of the neighbours' states, so their weight in the filled states and at the Fermi level can be too high.", "The f shell of La is empty in the free atom, so its count is mixed in from other states, and its weight in the filled states and at the Fermi level depends much on the projection."], "structure": {"cell": {"a": 4.61, "b": 25.581, "c": 4.042}, "sites": [["Sr", "4c", 0, 0.2011, 0.25], ["La", "4c", 0, 0.9319, 0.25], ["Si", "4c", 0, 0.3333, 0.25], ["Si", "4c", 0, 0.5224, 0.25], ["Si", "4c", 0, 0.6149, 0.25]], "relaxed_in": "r²SCAN", "starting_structure": "a calculated one from the Alexandria database"}, "values": {"filled_shells": {"La 5d": {"electrons_per_atom": 2.3, "centre_eV": -2.44, "lower_mark_eV": -8.0, "upper_mark_eV": -0.5}, "La 4f": {"electrons_per_atom": 0.2, "centre_eV": -1.32, "lower_mark_eV": -5.4, "upper_mark_eV": -0.1}, "Si 3p": {"electrons_per_atom": 3.0, "centre_eV": -3.53, "lower_mark_eV": -7.8, "upper_mark_eV": -1.1}}, "states_at_the_fermi_level_per_eV_per_atom": 0.46, "mean_states_per_eV_per_atom_in_ranges_from_the_fermi_level": {"−1.5 to 0 eV": 0.37, "−0.3 to 0 eV": 0.47, "0 to 0.3 eV": 0.6, "0 to 1.5 eV": 0.58}, "shares_at_the_fermi_level_percent": {"Si 3p": 33, "Sr 4d": 23, "La 5d": 18, "La 4f": 8, "the rest": 19}, "states_at_the_fermi_level_per_eV_per_atom_of_its_element": {"Sr 4d": 0.52, "La 5d": 0.41, "La 4f": 0.18, "Si 3p": 0.25}}, "ground_state": {"method": "r²SCAN", "program": "our DFT code", "energy_above_hull_meV_per_atom": 25, "magnetic_order": "none"}, "notes_on_the_results": {"notes": ["Within 1.5 eV of the Fermi level the density of states, per eV and atom and averaged over about 0.1 eV, is highest (0.72) at +1.10 eV. Within 1.5 eV of the Fermi level it is lowest (0.31) at −0.65 eV."]}, "run_times": {"this_property": ["Our DFT code, r²SCAN single point with density of states, 2 runs (10 atoms, 576 k-points, 3,600-point k-mesh for the density of states): 43 to 51 s each on 16 vCPUs (AMD EPYC).", "Of these, the runs added for the analysis of the shells (methods run: r²SCAN) used 11 vCPU-minutes.", "Of these, the runs added for the analysis of the Fermi level (methods run: r²SCAN) used 14 vCPU-minutes.", "A calculation may also rest on runs that weren't added for it."]}}